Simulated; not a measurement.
{"material": "HfBe2", "structure_type": "space group P6/mmm", "space_group": "P6/mmm (191)", "method": "Plane-wave PAW DFT, on a perfect, fully ordered crystal. r²SCAN, PBEsol and RPBE each relaxed it at 0 K within its space group, and searched its primitive cell for a lower electronic or magnetic state. Each keeps its own lattice. The main method is r²SCAN, whose lattice and moments any further method takes, with no such search. Spin–orbit coupling is left out unless it's named. The linearised Boltzmann equation was solved with harmonic phonons and their couplings from density-functional perturbation theory. It leaves out thermal expansion, anharmonicity, defects, and scattering by other electrons or by spins. A mean resistivity is that of the mean conductivity. A mean free path is the Fermi surface's ρλ over the resistivity, unless it's weighted by the current.", "lab_check": "This method missed its lab check. At room temperature the main method differed from the measured phonon-limited resistivities of 10 compounds by a factor of 1.6 on average (7 too low). Studies of one compound can differ by 70%. It differed from 16 less certain values, most of which include defects' resistance, by a factor of 1.9 on average (15 too low).", "conventional_cell_by_method": {"r²SCAN": {"a_A": 3.7779, "c_A": 3.1696}, "PBEsol": {"a_A": 3.7601, "c_A": 3.1434}, "RPBE": {"a_A": 3.8093, "c_A": 3.2039}}, "primitive_cell_in_r²SCAN": {"vectors_A": [[3.7779, 0.0, 0.0], [-1.8889, 3.2717, 0.0], [0.0, 0.0, 3.1696]], "fractional_sites": [["Hf", 0.0, 0.0, 0.0], ["Be", 0.3333, 0.6667, 0.5], ["Be", 0.6667, 0.3333, 0.5]]}, "doubts": ["Some of these results are doubtful; see the notes after them."], "no_result_at_295_K": {"r²SCAN": "Its harmonic phonons have imaginary modes, of up to 37i meV, beside which the resistivity has no converged value. With any such modes left out, the bulk's mean came to 24.5 µΩ cm at 295 K, which may be far off.", "PBEsol": "Its harmonic phonons have imaginary modes, of up to 40i meV, beside which the resistivity has no converged value. With any such modes left out, the bulk's mean came to 30.6 µΩ cm at 295 K, which may be far off.", "RPBE": "Its harmonic phonons have imaginary modes, of up to 38i meV, beside which the resistivity has no converged value. With any such modes left out, the bulk's mean came to 27.8 µΩ cm at 295 K, which may be far off.", "r²SCAN with spin–orbit coupling": "Its harmonic phonons have imaginary modes, of up to 37i meV, beside which the resistivity has no converged value. With any such modes left out, the bulk's mean came to 25.1 µΩ cm at 295 K, which may be far off."}, "no_result_at_373_K": {"r²SCAN": "Its harmonic phonons have imaginary modes, of up to 36i meV, beside which the resistivity has no converged value. With any such modes left out, the bulk's mean came to 32.5 µΩ cm at 373 K, which may be far off.", "PBEsol": "Its harmonic phonons have imaginary modes, of up to 39i meV, beside which the resistivity has no converged value. With any such modes left out, the bulk's mean came to 40.4 µΩ cm at 373 K, which may be far off.", "RPBE": "Its harmonic phonons have imaginary modes, of up to 37i meV, beside which the resistivity has no converged value. With any such modes left out, the bulk's mean came to 36.7 µΩ cm at 373 K, which may be far off.", "r²SCAN with spin–orbit coupling": "Its harmonic phonons have imaginary modes, of up to 36i meV, beside which the resistivity has no converged value. With any such modes left out, the bulk's mean came to 33.2 µΩ cm at 373 K, which may be far off."}, "no_result_at_673_K": {"r²SCAN": "Its harmonic phonons have imaginary modes, of up to 31i meV, beside which the resistivity has no converged value. With any such modes left out, the bulk's mean came to 62.1 µΩ cm at 673 K, which may be far off.", "PBEsol": "Its harmonic phonons have imaginary modes, of up to 34i meV, beside which the resistivity has no converged value. With any such modes left out, the bulk's mean came to 77.4 µΩ cm at 673 K, which may be far off.", "RPBE": "Its harmonic phonons have imaginary modes, of up to 31i meV, beside which the resistivity has no converged value. With any such modes left out, the bulk's mean came to 69.8 µΩ cm at 673 K, which may be far off.", "r²SCAN with spin–orbit coupling": "Its harmonic phonons have imaginary modes, of up to 31i meV, beside which the resistivity has no converged value. With any such modes left out, the bulk's mean came to 63.4 µΩ cm at 673 K, which may be far off."}, "notes_on_the_results": {"doubts": ["Its lattice has imaginary harmonic phonons at 295 K in r²SCAN, PBEsol, RPBE and r²SCAN with spin–orbit coupling, of up to 40i meV. Whether the real crystal keeps this structure wasn't calculated."]}, "run_times": ["r²SCAN relaxation of the crystal, with a search for lower electronic states, in the DFT code (3 atoms): 43 s on 32 vCPUs (Intel Xeon).", "PBEsol relaxation of the crystal, with a search for lower electronic states, in the DFT code (3 atoms): 37 s on 32 vCPUs (Intel Xeon).", "RPBE relaxation of the crystal, with a search for lower electronic states, in the DFT code (3 atoms): 24 s on 32 vCPUs (Intel Xeon).", "r²SCAN phonons and phonon-limited resistivity, in the DFT code, 2 runs (3 atoms): 386 to 963 s each on 32 vCPUs (AMD EPYC, AMD EPYC 9755).", "PBEsol phonons and phonon-limited resistivity, in the DFT code, 2 runs (3 atoms): 185 to 228 s each on 32 vCPUs (Intel Xeon).", "RPBE phonons and phonon-limited resistivity, in the DFT code (3 atoms): 44 s on one H100.", "r²SCAN with spin–orbit coupling phonons and phonon-limited resistivity, in the DFT code, 2 runs (3 atoms): 811 to 960 s each on 32 vCPUs (Intel Xeon).", "r²SCAN phonons and phonon-limited resistivity, in the DFT code (3 atoms): 66 s on one H100.", "RPBE phonons and phonon-limited resistivity, in the DFT code (3 atoms): 152 s on 32 vCPUs (Intel Xeon)."]}